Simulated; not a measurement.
{"formula": "Zr3TeBr7", "space_group": "P3m1", "property": "effective masses", "method": {"name": "r²SCAN+rVV10 without spin–orbit coupling or phonons, as the bare bands' conductivity masses, averaged over each edge's carriers at 300 K", "program": "The DFT code and BoltzTraP2 26.3.1"}, "notes": ["A carrier's mass is the harmonic mean over directions.", "The distance to the next band is the least at one k-point, among the states within 0.1 eV of the edge.", "The masses are averaged over magnetic domains.", "The moments are held in their order, which a real crystal may have lost at 300 K. Another order, even of nearly the same energy, can halve or double a heavy mass.", "The remaining notes are on the crystal's structure and ground state.", "Without a U, the gap in r²SCAN+rVV10 of a compound with moments on an open d shell can be several times too narrow.", "r²SCAN+rVV10 can choose the wrong magnetic order, or give one to a crystal that really has none."], "caution": "Some of these results are doubtful; see the notes after them.", "values": {"electron_mass_mₑ": 6.8, "electron_masses_by_direction_mₑ": {"in the ab plane": 10, "along c": 4.0}, "electron_density_of_states_mass_mₑ": 5.1, "effective_density_of_conduction_states_at_300_K_per_cm3": 2.9e+20, "distance_to_the_next_conduction_band_of_its_spin_eV": 0.23, "hole_mass_mₑ": 8.4, "hole_masses_by_direction_mₑ": {"in the ab plane": 8.9, "along c": 7.6}, "hole_density_of_states_mass_mₑ": 7.0, "effective_density_of_valence_states_at_300_K_per_cm3": 4.7e+20, "distance_to_the_next_valence_band_of_its_spin_eV": 0.0}, "structure": {"cell": {"a": 7.579, "c": 6.681}, "sites": [["Zr", "3d", 0.1488, 0.8512, 0], ["Te", "1a", 0, 0, 0.304], ["Br", "1b", "1/3", "2/3", 0.7669], ["Br", "3d", 0.4987, 0.5013, 0.2181], ["Br", "3d", 0.8313, 0.1687, 0.7501]], "relaxed_in": "r²SCAN+rVV10", "starting_structure": "a calculated one from the Alexandria database"}, "ground_state": {"method": "r²SCAN+rVV10", "program": "dft", "energy_above_hull_meV_per_atom": 3, "magnetic_order": "antiferromagnetic", "kind_of_order_is_decided_in_this_method": false}, "notes_on_the_results": {"notes": ["The gap of these bands, 0.69 eV, is well under HSE06's, 1.16, so their edges may be other states than the real ones, or have other shapes.", "The magnetic cell is twice as large as the crystal's primitive cell. That folds the bands, so the next band can be the same one, brought from another wavevector.", "The remaining notes are on the crystal's structure and ground state.", "The magnetic order is undecided, since the lowest states are too close to rank with confidence.", "The gap depends on the order: in r²SCAN+rVV10 and on the same k-points, another state, with a net moment of 3.0 μB per formula unit, has a gap that is 0.06 eV narrower.", "In its magnetic order, a distortion shifts atoms by up to 0.01 Å, which is averaged out in the structure that is given."], "on_the_method": {"known_error": "We have no test on magnets or on bands as narrow as its electrons' and holes', whose masses depend strongly on the functional, and whose real carriers often hop as small polarons."}}, "run_times": {"this_property": ["r²SCAN+rVV10 single point with band energies, 4 runs (22 atoms, 72 k-points, spin-polarised): from 58 s (bands at 28 k-points) to 4.8 min (bands at 320 k-points) on 16 vCPUs (Intel Xeon), summing to 13 min.", "BoltzTraP2, band interpolation and Boltzmann transport (22 atoms, 12 bands, 148 irreducible k-points): 3 s on 4 vCPUs (AMD EPYC).", "Together these used 3.4 vCPU-hours."]}}